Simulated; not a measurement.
{"property": "cleavage", "host": "HfN", "host_structure": "rock-salt", "plane": "(1 1 0)", "series": ["The cleavage of rock-salt HfN", "The cleavage of rock-salt crystals on (1 1 0)"], "definition": "The work of separation is the energy to part the crystal at a cut, per unit area, and so is the sum of the two new faces' energies. The rigid one moves the two sides apart with no atom relaxed, and the traction is its slope with the opening. The cut is the one with the lowest relaxed work that was found in the plane's own cell, and the lowest work also counts any wider cell that was searched. Griffith's toughness is the stress intensity at which a sharp mode-I crack on this plane releases the lowest work, by anisotropic elasticity in plane strain. It is given as a range over the directions of the crack's front. It leaves out lattice trapping and plastic flow, so a ductile metal's real toughness is far higher. The z axis is the plane's normal, so a slab's upper face is (1 1 0).", "method": "r²SCAN in VASP 6.6.1 (a patched build), on 20 atoms that are 16.0 Å thick, in a cell of 3.20 × 4.52 Å, with about 12.5 Å of vacuum once they're apart. The learned potential PET-MAD ranked 2 cuts of the plane's own cell, and searched the lowest for other forms, in 34 relaxations from shakes and bursts of heat. It searched 3 doubled cells likewise, for reconstructions and stepped cuts, in 896 more. r²SCAN then relaxed the starts that are listed, and every value and structure here is DFT's. No atom was added or removed, and a reconstruction of a longer period would be missed. Forms in which N or O pairs as in a molecule were left out, where there was any other. Proposed forms in which a layer peels off were left out, since in a metastable crystal they begin another phase. So were clean faces on which the search's heat or hard shakes had put an atom on another element's site, or sunk one metal below another, which takes diffusion. The slab's middle, with 4 of its atoms, was held as in the crystal. The rest was relaxed on 64 k-points, and the energy is on 144 k-points, with Methfessel–Paxton smearing of 0.2 eV and, where its faces differ, a dipole correction. A relaxation had that only if the slab has a gap and its two vacuum levels differ by over 1 eV. The closed cell has the same points in the plane, and its cut was opened by lengthening its third vector, with fewer points along that as it opens, which can move the curve's tail by up to 3% of the work. All values are from plane waves to 600 eV and the PAW datasets Hf_sv_GW and N_GW_new. Stresses were corrected for the basis's Pulay stress. Moments, parallel on each face, were tried on any d elements among the atoms that lose bonds, and then also on any C or N that loses about three or more. A magnetic state is given if it's over 4 meV lower, so where moments are just setting in, a traction can be too high by a few per cent of the peak. PBEsol, RPBE and r²SCAN+rVV10 repeated the key energies, and the traction at r²SCAN's peak, as single points on its structures, strained to their own lattices, but for r²SCAN+rVV10, which is on r²SCAN's. The other functionals had the starting moments of r²SCAN's magnetic states, and tried no others. Bader's charges are from critic2. Neighbours are listed out to 2.76 Å, or to 1.22 times the nearest one's distance if that is more, and gaps are those on the k-mesh. There is no spin–orbit coupling, zero-point motion or temperature.", "known_errors": "The main method missed its check against published measurements, most of them taken from abstracts or at second hand: Griffith's toughness was off by 64% (1.3 MPa√m) at the median of 12 measured planes of metallic crystals, and too low in 9, as plastic flow adds to the real one, and the order was right in 60% of the pairs whose measurements differ by over 30%. The plane of lowest toughness was one that is seen to cleave most readily in 36 of 47 crystals. In a sample of planes, a finer k-mesh or a thicker slab moved the work by under 1%, but by 3% where a face reconstructs deeply. Single points in a second code, our DFT code, on the same structures gave most works within 2%, and all within about 4%. With dispersion a slab still attracts its images: twice the vacuum raised such functionals' works by up to 0.013 J/m², which is 3% of a layered crystal's. A harder search of the wider cells was then added wherever a wider form competes, except in metallic elements, but such a plane may have a still lower one. The traction is that of the cut of the lowest rigid work, and on the learned potential another cut's peak is over 10% lower in 4% of planes.", "doubts": ["Some of these results are doubtful; see the notes after them."], "rigid_work_of_separation_J_per_m2": {"r2SCAN": 6.0, "PBEsol": 6.34, "RPBE": 5.06, "r2SCAN+rVV10": 6.64}, "relaxed_work_of_separation_J_per_m2": {"r2SCAN": 5.5, "PBEsol": 5.97, "RPBE": 4.65, "r2SCAN+rVV10": 6.14}, "relaxed_work_of_separation_in_a_wider_cell_J_per_m2": {"r2SCAN": 4.63, "PBEsol": 4.92, "RPBE": 3.69, "r2SCAN+rVV10": 5.31}, "agreement_on_the_lowest_work": "The methods span 1.62 J/m², or 35% of their mean size.", "peak_traction_GPa": {"r2SCAN": 43.9, "PBEsol": 44.7, "RPBE": 37.5, "r2SCAN+rVV10": 45.7}, "agreement_on_the_traction": "The methods span 8.2 GPa, or 19% of their mean size.", "opening_at_the_peak_r2SCAN_ang": 0.55, "Griffith_toughness_r2SCAN_MPa_sqrt_m": [1.42, 1.51], "stiffness_along_the_normal_r2SCAN_GPa": 512, "cut": {"bonds_broken_in_the_cell": "4 Hf–N of 2.26 Å", "outermost_atoms": "1 Hf + 1 N on both faces", "gap_between_its_atomic_planes_ang": 1.6, "bonds_broken_per_nm2": 27.7, "rigid_work_per_broken_bond_r2SCAN_eV": 1.35}, "perfect_crystal_r2SCAN": {"space_group": "Fm-3m (225)", "conventional_cell_to_which_the_indices_refer": {"a_ang": 4.523}, "atoms": [{"element": "Hf", "neighbours_ang": "6 N at 2.261", "bader_charge_e": 1.98}, {"element": "N", "neighbours_ang": "6 Hf at 2.261", "bader_charge_e": -1.98}]}, "rigid_opening_r2SCAN": {"columns": ["opening_ang", "energy_J_per_m2", "traction_GPa", "largest_moment_muB"], "rows": ["0 | 0.0 | -0.07 | –", "0.15 | 0.195 | 23.9 | –", "0.3 | 0.665 | 37.2 | –", "0.45 | 1.274 | 43.0 | –", "0.55 | 1.71 | 43.9 | –", "0.6 | 1.928 | 43.7 | –", "0.8 | 2.772 | 40.2 | –", "1.05 | 3.688 | 32.3 | –", "1.4 | 4.589 | 19.6 | –", "1.9 | 5.257 | 8.7 | 0.29", "2.6 | 5.662 | 3.94 | 0.4", "3.6 | 5.906 | 1.39 | 0.48", "apart | 6.003 | – | 0.52"]}, "starts_on_the_coarser_mesh_r2SCAN": [{"start": "the rigid cut", "work_J_per_m2": 5.78}, {"start": "a trial of moments", "work_J_per_m2": 5.5, "ended": "as the one given"}, {"start": "a shake of the best", "work_J_per_m2": 5.5}, {"start": "the potential's lowest", "cells": 2, "cut": "another, which is stepped", "work_J_per_m2": 4.68}, {"start": "the potential's lowest", "cells": 2, "cut": "another, which is stepped", "work_J_per_m2": 5.31}, {"start": "a trial of moments", "cells": 2, "cut": "another, which is stepped", "work_J_per_m2": 4.63, "ended": "as the one given"}], "relaxed_slab_r2SCAN": {"work_function_eV": 3.88, "moment_muB_per_cell": 1.55, "outermost_atoms_of_either_face": [{"element": "Hf", "depth_ang": 0.0, "moved_outwards_ang": -0.03, "moved_sideways_ang": 0.0, "neighbours_ang": "2 N at 2.209, 2 N at 2.263", "bader_charge_e": 1.58, "moment_muB": 0.52}, {"element": "N", "depth_ang": 0.09, "moved_outwards_ang": -0.12, "moved_sideways_ang": 0.0, "neighbours_ang": "2 Hf at 2.116, 2 Hf at 2.263", "bader_charge_e": -1.76, "moment_muB": 0.0}, {"element": "Hf", "depth_ang": 1.48, "moved_outwards_ang": 0.09, "moved_sideways_ang": 0.0, "neighbours_ang": "2 N at 2.116, 2 N at 2.262, 2 N at 2.330", "bader_charge_e": 2.1, "moment_muB": 0.01}, {"element": "N", "depth_ang": 1.52, "moved_outwards_ang": 0.05, "moved_sideways_ang": 0.0, "neighbours_ang": "2 Hf at 2.209, 4 Hf at 2.265", "bader_charge_e": -1.96, "moment_muB": 0.01}], "structure": {"cell_ang": [[3.198, 0.0, 0.0], [0.0, 4.523, 0.0], [0.0, 0.0, 26.9]], "atoms_ang": ["Hf 1.599 2.261 6.278", "N -1.599 -4.523 6.371", "Hf 3.198 4.523 7.757", "N 0.000 -2.261 7.802", "Hf 4.797 6.784 9.412", "N 1.599 0.000 9.451", "Hf 6.396 9.045 11.059", "N 3.198 2.261 11.033", "Hf 7.995 11.307 12.646", "N 4.797 4.523 12.646", "Hf 9.594 13.568 14.245", "N 6.396 6.784 14.245", "Hf 11.193 15.829 15.832", "N 7.995 9.045 15.858", "Hf 12.792 18.090 17.479", "N 9.594 11.307 17.440", "Hf 14.391 20.352 19.134", "N 11.193 13.568 19.089", "Hf 15.990 22.613 20.613", "N 12.792 15.829 20.519"]}}, "slab_in_the_wider_cell_r2SCAN": {"cell": "4.52 × 6.40 Å", "sort": "a stepped cut, which shares the atoms otherwise between the sides", "work_function_eV": 2.59, "moment_muB_per_cell": 1.4, "outermost_atoms_of_either_face": [{"element": "N", "depth_ang": 0.0, "neighbours_ang": "2 Hf at 2.189, 2 Hf at 2.266", "bader_charge_e": -1.84, "moment_muB": 0.0}, {"element": "Hf", "depth_ang": 0.15, "neighbours_ang": "2 N at 2.057, 2 N at 2.266", "bader_charge_e": 1.98, "moment_muB": 0.02}, {"element": "N", "depth_ang": 1.51, "neighbours_ang": "1 Hf at 2.057, 1 Hf at 2.218, 2 Hf at 2.262, 1 Hf at 2.293", "bader_charge_e": -1.85, "moment_muB": 0.01}, {"element": "Hf", "depth_ang": 1.53, "neighbours_ang": "1 N at 2.189, 1 N at 2.218, 2 N at 2.262, 1 N at 2.293", "bader_charge_e": 1.75, "moment_muB": 0.18}], "structure": {"cell_ang": [[0.0, 4.523, 0.0], [-6.396, 0.0, 0.0], [0.0, 0.0, 28.5]], "atoms_ang": ["Hf 1.599 -2.262 6.473", "N 0.060 -2.262 7.837", "Hf 6.429 -4.523 7.856", "N 1.599 0.000 6.327", "Hf 3.165 -4.523 7.856", "N 1.599 -4.523 9.426", "Hf 7.995 -6.784 9.537", "N 3.139 -2.262 7.837", "Hf 4.797 -6.784 9.311", "N 3.241 -6.784 11.039", "Hf 9.597 -9.045 11.046", "N 4.797 -4.523 9.467", "Hf 6.394 -9.045 11.046", "N 4.797 -9.045 12.646", "Hf 11.193 -11.307 12.646", "N 6.354 -6.784 11.039", "Hf 7.995 -11.307 12.646", "N 6.396 -11.307 14.245", "Hf 12.792 -13.568 14.245", "N 7.995 -9.045 12.646", "Hf 9.594 -13.568 14.245", "N 7.995 -13.568 15.844", "Hf 14.391 -15.829 15.844", "N 9.594 -11.307 14.245", "Hf 11.193 -15.829 15.844", "N 9.637 -15.829 17.451", "Hf 15.993 -18.091 17.444", "N 11.193 -13.568 15.844", "Hf 12.790 -18.091 17.444", "N 11.193 -18.091 19.023", "Hf 17.589 -20.352 19.179", "N 12.750 -15.829 17.451", "Hf 14.391 -20.352 18.953", "N 12.852 -20.352 20.652", "Hf 19.221 -22.613 20.634", "N 14.391 -18.091 19.063", "Hf 15.957 -22.613 20.634", "N 14.391 -22.613 22.163", "Hf 20.787 -24.875 22.017", "N 15.930 -20.352 20.652"]}}, "notes_on_the_results": {"doubts": ["r²SCAN gave the host's atoms at the faces moments of up to 0.52 μB, though the crystal isn't a magnet. It tends to overstate metals' magnetism."]}, "run_times": ["r²SCAN relaxation of the crystal, in VASP (2 atoms): 272 s on 16 vCPUs (AMD EPYC).", "a search of cuts and their faces on the learned potential PET-MAD (20 atoms): 92 s on 16 vCPUs (Intel Xeon).", "r²SCAN relaxation of a slab, in VASP, 2 runs (20 atoms): 1,348 to 2,793 s each on 16 vCPUs (AMD EPYC).", "r²SCAN relaxation of a slab, from a shake, in VASP (20 atoms): 2,380 s on 16 vCPUs (AMD EPYC).", "r²SCAN single point of the closed cell, in VASP (20 atoms): 846 s on 16 vCPUs (AMD EPYC).", "r²SCAN single point of a slab, in VASP, 2 runs (20 atoms): 1,508 to 2,277 s each on 16 vCPUs (AMD EPYC).", "r²SCAN single point of a partly opened cut, in VASP, 11 runs (20 atoms): 642 to 3,118 s each on 16 vCPUs (AMD EPYC, Intel Xeon).", "PBEsol relaxation of the crystal, in VASP (2 atoms): 43 s on 16 vCPUs (AMD EPYC).", "PBEsol single point of the closed cell, in VASP (20 atoms): 389 s on 16 vCPUs (AMD EPYC).", "PBEsol single point of a slab, in VASP, 3 runs (20 atoms): 842 to 1,613 s each on 16 vCPUs (AMD EPYC, Intel Xeon).", "PBEsol single point of a partly opened cut, in VASP (20 atoms): 415 s on 16 vCPUs (AMD EPYC).", "RPBE relaxation of the crystal, in VASP (2 atoms): 23 s on 16 vCPUs (AMD EPYC).", "RPBE single point of the closed cell, in VASP (20 atoms): 375 s on 16 vCPUs (AMD EPYC).", "RPBE single point of a slab, in VASP, 2 runs (20 atoms): 908 to 1,159 s each on 16 vCPUs (AMD EPYC).", "RPBE single point of a partly opened cut, in VASP (20 atoms): 464 s on 16 vCPUs (AMD EPYC).", "r²SCAN+rVV10 single point of the closed cell, in VASP (20 atoms): 756 s on 16 vCPUs (AMD EPYC).", "r²SCAN+rVV10 single point of a slab, in VASP, 2 runs (20 atoms): 2,041 to 3,074 s each on 16 vCPUs (AMD EPYC).", "r²SCAN+rVV10 single point of a partly opened cut, in VASP (20 atoms): 969 s on 16 vCPUs (AMD EPYC).", "a search of faces in a wider cell on the learned potential PET-MAD, 6 runs (40 atoms): 349 to 1,043 s each on 16 vCPUs (AMD EPYC).", "r²SCAN relaxation of a slab, in VASP, 5 runs (40 atoms): 1,164 to 2,961 s each on 32 vCPUs (AMD EPYC).", "r²SCAN single point of a slab, in VASP, 2 runs (40 atoms): 2,154 to 3,687 s each on 32 vCPUs (AMD EPYC).", "PBEsol single point of a slab, in VASP, 4 runs (40 atoms): 2,879 to 4,522 s each on 32 vCPUs (AMD EPYC, Intel Xeon).", "RPBE single point of a slab, in VASP, 2 runs (40 atoms): 2,559 to 2,630 s each on 32 vCPUs (AMD EPYC).", "r²SCAN+rVV10 single point of a slab, in VASP, 2 runs (40 atoms): 2,581 to 3,691 s each on 32 vCPUs (AMD EPYC).", "r²SCAN phonons and stiffness of the unstrained crystal, in VASP (32 atoms): 1,156 s on 32 vCPUs (AMD EPYC)."]}